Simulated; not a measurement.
{"formula": "AlVO4", "space_group": "I-4", "property": "point defect", "of": {"defect": "Al on V's site"}, "method": {"name": "r²SCAN supercell at one k-point, searched from several starting structures in PBEsol, corrected for its size, and set against HSE06's band edges", "program": "VASP 6.6.1, with our DFT code for the band edges and the permittivity, and pydefect 0.10.1 for the correction"}, "notes": ["Charges from +4 to −2 were calculated, in a supercell of 48 atoms whose images lie 11.1 Å apart. There, at one mean-value k-point, away from Γ, VASP relaxed 28 defect structures with PBEsol, and then, with r²SCAN, the best at each charge that the defect held. A relaxation stops, often at its first step in the second functional, once it is predicted to gain under 4 meV more in the first or 8 meV in the second, and that gain is counted. One that runs out of steps may have up to 50 meV left. The size correction (after Kumagai and Oba) uses a static permittivity of 4.4 to 4.5 by axis.", "Each charge's spin was chosen at a k-point that splits degenerate levels, and in PBEsol unless another came close there, so a higher one may be the true one. Only the nearest neighbours are listed, so longer bonds may be left out.", "The remaining notes are on the crystal's structure and ground state.", "In our tests on thirteen oxides of pentavalent V, the gap in r²SCAN was from 13% narrower than the measured one to 30% wider, and more often wider."], "caution": "Some of these results are doubtful; see the notes after them.", "values": {"stable_charges": null, "transition_levels": null}, "structure": {"cell": {"a": 5.547, "c": 7.937}, "sites": [["Al", "2a", 0, 0, 0], ["V", "2c", 0, 0.5, 0.25], ["O", "8g", 0.0438, 0.2536, 0.1267]], "relaxed_in": "r²SCAN", "starting_structure": "a calculated one from the Open Quantum Materials Database"}, "ground_state": {"method": "r²SCAN", "program": "our DFT code", "energy_above_hull_meV_per_atom": 40, "magnetic_order": "none"}, "notes_on_the_results": {"notes": ["The band edges are HSE06's, by our DFT code, 5.0 eV apart. Aligned by the mean electrostatic potential, HSE06's valence-band top lies 0.74 eV below r²SCAN's, and its conduction-band bottom 0.50 eV above r²SCAN's, whose gap is 3.78 eV with the supercell's settings. Unless it is said below, a deep level stays put while those edges move, so its depth changes by that edge's shift.", "The defect's levels aren't settled, since at a charge of +4 and +2 the whole cell rearranged. Started from the same rearrangement, the perfect supercell gains nothing that matters in PBEsol, so the rearrangement is the defect's own, and reaches too far for this cell.", "The study goes on without counting those runs of the defect, so none of the numbers below is settled. That leaves no calculated state at a charge of +4, though one there may be stable. It may lie far lower, so any formation energy below may be far too high, and any charge beyond those that were calculated is a guess. As the Fermi level rises through the gap, the defect's charge goes from +1 to 0, then −1, then −2. (+1/0) lies 0.55 eV above the valence-band top and 4.47 eV below the conduction-band bottom. (0/−1) isn't settled: it comes out 1.42 eV above the valence-band top and 3.60 eV below the conduction-band bottom, but would move towards the trapped hole's level by as much as that one is too deep. The crossing (0/−2) doesn't depend on that, and lies 2.75 eV above the valence-band top. (−1/−2) lies 4.08 eV above the valence-band top and 0.94 eV below the conduction-band bottom: its hole traps itself on a pair of O that were 2.84 Å apart. That comes from the closed shell's own orbital, counted from the band edge, which avoids the self-interaction that spreads such a carrier. This level moves with that edge, so HSE06's shift is no part of its depth.", "At a charge of −2, it has 4 O at 1.74 Å, where V had 4 O at 1.70 Å. At a charge of 0, with two unpaired electrons and 81% of the atoms' spin on four O, it has 4 O at 1.73 Å, where V had 4 O at 1.70 Å. At a charge of +1, with three unpaired electrons and 62% of the atoms' spin on four O, it has 4 O at 1.72 Å, where V had 4 O at 1.70 Å. At a charge of −1 the defect has the trapped hole. It is shared by two O, which close from 2.84 to 2.64 Å and hold 51% and 36% of its orbital.", "Formation energy, not settled: 3.48 eV with the Fermi level in mid-gap (4.03 eV at the valence-band top and 0.04 eV at the conduction-band bottom), under the conditions of growth that favour the defect most, with chemical potentials, counted from the elements at 0 K, of −6.62 eV for Al and −5.92 eV for V, in equilibrium with O₂ gas at 1000 K and 1 bar, solid Al₂O₃ from the Materials Project and solid V₂O₅ from our own calculations. Under the conditions that favour it least, it costs 0.30 eV more. These energies put the crystal 6 meV per atom above its competing phases of other formulas, which is within the functional's error, so it is taken as level with them, which narrows the chemical potentials' range or fixes them.", "At a charge of −1 the defect can capture an electron from the conduction-band bottom, which frees 0.94 eV. Its luminescence isn't settled, since its levels aren't, so these numbers are only for information. The atoms then move, by 5.7 amu^½ Å in mass-weighted distance, and give 0.73 eV to phonons, so the emission peaks at 0.21 eV. Of that relaxation, 0.34 eV is the correction for the cell's size, mostly for the ions' polarisation beyond it. The motion and its forces are only those within the cell. By the forces that set off that motion, the phonons' mean energy is 87 meV, and so the Huang–Rhys factor is 8.4. That makes the band 0.59 eV wide at half its height in the cold, and 0.61 eV at 300 K. The two states' parabolas cross 0.01 eV up, which is the classical barrier to capture without light. Any error in HSE06's gap passes into these energies.", "At a charge of +4, +2 and 0 at least one starting structure didn't settle, or rearranged the whole cell, and is left out.", "These further numbers aren't settled. A state at a charge of +2 isn't counted, since the whole cell rearranged. If it is counted, then by r²SCAN's own states, at +2, +1, 0, −1 and −2, without the trapped one, the uncounted state at a charge of +2 misses being stable by 0.95 eV.", "The remaining notes are on the crystal's structure and ground state.", "The crystal's relaxation moved far from the starting structure.", "The crystal lies 40 meV per atom above another structure of this formula, one from the Materials Project in space group P-1."], "on_the_method": {"known_error": "This sort of defect wasn't checked systematically, but donors' levels deeper than 0.1 eV were 0.4 eV from measured ones on average, and anion vacancies' 0.6 eV; formation energies were 0.5 eV off for Schottky and Frenkel pairs, nearly all in halides, and a like calculation of neutral oxygen vacancies was 0.8 eV off."}}, "run_times": {"this_property": ["Our DFT code, r²SCAN single point (6 atoms, 4×4×4 k-mesh): 5 s on 4 vCPUs (AMD EPYC).", "Our DFT code, HSE06 single point with band energies (6 atoms, 4×4×4 k-mesh, bands at 1 k-point): 13 s on 16 vCPUs (AMD EPYC).", "Our DFT code, r²SCAN single point with band energies (6 atoms, 6×6×6 k-mesh, bands at 4 k-points): 6 s on 4 vCPUs (AMD EPYC).", "Our DFT code, r²SCAN DFPT Γ-point phonons, permittivity and Born charges with their ground state (6 atoms, 4×4×4 k-mesh, further k-points of its own for the field's response): 20 s on 4 vCPUs (AMD EPYC).", "pydefect, finite-size charge corrections, 34 runs: 2 to 4 s each on 4 vCPUs (AMD EPYC), summing to 77 s.", "Its runs, timed or not, include those on the perfect crystal, and any on an element, but not those behind its hull of competing phases."]}}